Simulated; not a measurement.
{"title": "The residual resistivity of amorphous YAl", "composition, at.%": {"Y": 50.0, "Al": 50.0}, "the perfect crystal": "YAl (CrB type), Cmcm (63). ", "series": ["The residual resistivity of amorphous Y–Al", "The residual resistivity of YAl (CrB type) as it loses its order", "The residual resistivity of amorphous aluminides"], "method": "The Kubo–Greenwood formula, summed by our own script on the levels and velocities of plane-wave PAW DFT in VASP 6.6.1, in r²SCAN, PBEsol and LDA, all on structures that PBEsol relaxed at 400 eV on 2×2×2 k-points. Each method has one self-consistent run on each cell, on 8 other inequivalent k-points, at 400 eV, with a Gaussian smearing of 0.1 eV and the PBE PAW datasets Al and Y_sv. The runs have no spin, and no moments were tried. The perfect crystal was run without spin, though r²SCAN gives it moments in some of our other runs. A periodic cell conducts perfectly by itself, so each one's conductivity, as a mean over directions, was summed with an added scattering rate η of 0.1 to 0.5 eV (a Lorentzian's half width), and fitted to 1/(ρ + aη) + cη. The result is the cells' mean ρ, and the extrapolation is our own. The atoms are at rest, so it leaves out phonons, as well as grain boundaries, surfaces, spin–orbit coupling and localisation beyond the cell.", "structures found by": "Three glasses of 140 atoms in a cube were quenched on the learned potential PET-MAD-XS, which has no spin, with every mass set to 40 u. Each random packing was held at 3200 K for 4 ps, cooled to 960 K at a fixed volume, in 20 ps, and then further at zero pressure. The learned potential PET-MAD relaxed its atoms, and PBEsol then relaxed those and its volume. That is a far faster quench than any real one, and a deposited film may be less dense, differently ordered, partly crystalline or of several phases.", "our tests": "We haven't tested the size of the glass's cell, or the speed of its quench.", "lab check": "This method missed its lab check on glasses. r²SCAN (or PBEsol, for one with moments) was off by a factor of 1.5 on average, where our limit for passing is 1.35, against the measured resistivities of 14 amorphous alloys of transition metals with Si, Al or N. It was too low for 12 of them, and sevenfold too low for the richest in Si. It also put two of Ti with Si in the wrong order, among three pairs that differ only in composition. All were of two elements, only one had N, and none had Cu, Ru, Rh, Ir, B, C, O or two transition metals.", "results": {"r²SCAN": {"the residual resistivity, in µΩ·cm": 211, "the same from each cell alone, µΩ·cm": [213, 204, 214], "the same from η of 0.2 to 0.6 eV, µΩ·cm": 211, "states at the Fermi level, per eV and atom": 0.74, "energy over the perfect crystal, eV per atom": 0.149}, "PBEsol": {"the residual resistivity, in µΩ·cm": 195, "the same from each cell alone, µΩ·cm": [199, 188, 198], "the same from η of 0.2 to 0.6 eV, µΩ·cm": 195, "states at the Fermi level, per eV and atom": 0.86, "the perfect crystal's states there": 1.1, "energy over the perfect crystal, eV per atom": 0.115}, "LDA": {"the residual resistivity, in µΩ·cm": 194, "the same from each cell alone, µΩ·cm": [198, 187, 197], "the same from η of 0.2 to 0.6 eV, µΩ·cm": 194, "states at the Fermi level, per eV and atom": 0.88, "the perfect crystal's states there": 1.1, "energy over the perfect crystal, eV per atom": 0.106}}, "the methods' range, as % of their mean": 8, "each element's rough share of the states at the Fermi level within the atoms' spheres, in r²SCAN, %": {"Y": 90, "Al": 10}, "the relaxed cells, in PBEsol": {"density, g/cm³": 4.0, "shortest and typical distance from an atom of the first element to the nearest of the second, Å": {"Al–Al": [2.51, 2.67], "Al–Y": [2.84, 2.97], "Y–Y": [3.07, 3.37]}}, "the first cell": {"vectors, Å": [[14.959, 0.0, 0.0], [0.0, 14.959, 0.0], [0.0, 0.0, 14.959]], "atoms, Å": [["Al", 0.85, 7.17, 1.36], ["Al", 14.72, 8.34, 11.56], ["Al", 3.58, 6.53, 8.96], ["Al", 0.32, 13.46, 2.92], ["Al", 13.59, 13.79, 5.08], ["Al", 6.8, 14.82, 5.1], ["Al", 13.2, 6.59, 1.8], ["Al", 3.48, 3.16, 1.18], ["Al", 14.53, 6.64, 6.96], ["Al", 10.98, 2.05, 8.47], ["Al", 5.48, 9.99, 13.92], ["Al", 11.11, 5.73, 3.43], ["Al", 14.8, 1.55, 14.93], ["Al", 12.84, 4.09, 7.53], ["Al", 1.82, 13.25, 13.77], ["Al", 11.3, 5.4, 11.98], ["Al", 8.79, 10.36, 4.74], ["Al", 7.57, 5.3, 6.86], ["Al", 0.58, 3.44, 12.89], ["Al", 14.0, 9.22, 1.3], ["Al", 12.05, 8.06, 12.11], ["Al", 7.95, 1.92, 11.82], ["Al", 4.03, 13.64, 12.36], ["Al", 6.06, 3.63, 11.01], ["Al", 7.75, 4.8, 0.49], ["Al", 8.95, 4.08, 2.86], ["Al", 4.42, 3.39, 3.88], ["Al", 3.62, 9.77, 5.85], ["Al", 12.06, 13.01, 12.89], ["Al", 9.71, 14.06, 13.98], ["Al", 7.31, 14.36, 0.97], ["Al", 2.08, 8.85, 3.34], ["Al", 5.16, 5.76, 12.61], ["Al", 9.53, 9.1, 0.46], ["Al", 5.07, 5.43, 0.68], ["Al", 1.81, 12.94, 7.75], ["Al", 8.93, 6.8, 1.89], ["Al", 6.11, 11.78, 12.06], ["Al", 10.94, 8.38, 8.74], ["Al", 1.81, 2.7, 3.35], ["Al", 5.66, 10.49, 7.63], ["Al", 1.09, 1.92, 10.57], ["Al", 4.55, 8.1, 3.91], ["Al", 13.34, 13.2, 10.43], ["Al", 12.02, 8.38, 14.84], ["Al", 13.44, 8.91, 8.05], ["Al", 12.28, 14.01, 2.6], ["Al", 9.46, 11.07, 2.38], ["Al", 0.53, 5.57, 11.17], ["Al", 9.88, 11.06, 8.65], ["Al", 1.15, 8.6, 14.1], ["Al", 1.0, 7.54, 9.03], ["Al", 10.72, 2.88, 13.1], ["Al", 3.26, 13.21, 3.16], ["Al", 10.01, 7.13, 13.59], ["Al", 7.33, 11.14, 9.54], ["Al", 9.76, 13.63, 1.66], ["Al", 11.57, 3.07, 2.94], ["Al", 10.72, 10.15, 13.12], ["Al", 0.79, 9.4, 6.92], ["Al", 5.88, 0.6, 7.6], ["Al", 6.51, 3.1, 2.04], ["Al", 4.32, 1.31, 5.52], ["Al", 14.91, 2.4, 6.27], ["Al", 9.04, 0.66, 6.56], ["Al", 4.13, 10.73, 3.15], ["Al", 13.16, 3.34, 13.82], ["Al", 6.28, 10.01, 5.15], ["Al", 2.3, 3.61, 5.77], ["Al", 10.08, 3.25, 10.64], ["Y", 4.64, 12.64, 0.42], ["Y", 7.01, 2.84, 5.14], ["Y", 9.23, 0.97, 3.45], ["Y", 9.07, 8.59, 11.12], ["Y", 12.17, 10.49, 10.4], ["Y", 14.36, 8.23, 4.38], ["Y", 13.78, 11.98, 7.43], ["Y", 11.21, 8.66, 2.98], ["Y", 12.14, 1.36, 5.74], ["Y", 2.07, 0.31, 1.4], ["Y", 2.76, 5.68, 3.04], ["Y", 14.12, 1.36, 3.03], ["Y", 11.7, 6.84, 6.25], ["Y", 13.2, 3.34, 10.67], ["Y", 2.62, 1.16, 8.05], ["Y", 0.02, 4.16, 1.21], ["Y", 10.15, 3.85, 5.76], ["Y", 11.33, 10.08, 6.21], ["Y", 1.52, 0.04, 5.19], ["Y", 14.14, 10.73, 13.25], ["Y", 4.74, 12.83, 9.46], ["Y", 11.0, 13.85, 8.26], ["Y", 1.01, 4.37, 8.4], ["Y", 2.37, 6.95, 6.07], ["Y", 6.98, 9.21, 2.24], ["Y", 2.95, 10.78, 12.46], ["Y", 11.84, 0.97, 0.3], ["Y", 9.3, 12.23, 11.48], ["Y", 2.74, 7.57, 11.7], ["Y", 11.0, 4.87, 0.43], ["Y", 14.15, 0.5, 8.55], ["Y", 3.81, 8.39, 0.8], ["Y", 7.05, 7.5, 14.23], ["Y", 5.13, 0.61, 2.6], ["Y", 3.15, 9.72, 8.78], ["Y", 8.05, 11.53, 14.6], ["Y", 14.05, 4.68, 4.56], ["Y", 2.64, 1.3, 13.28], ["Y", 1.43, 11.1, 1.23], ["Y", 11.69, 11.49, 0.57], ["Y", 10.47, 13.02, 4.75], ["Y", 5.67, 2.83, 13.98], ["Y", 6.93, 12.48, 3.28], ["Y", 8.69, 1.93, 0.13], ["Y", 14.24, 13.61, 0.17], ["Y", 14.12, 0.48, 12.34], ["Y", 4.86, 1.06, 10.54], ["Y", 4.71, 3.93, 7.68], ["Y", 2.47, 5.43, 14.22], ["Y", 5.66, 9.0, 10.9], ["Y", 1.53, 13.77, 10.65], ["Y", 13.09, 6.49, 9.72], ["Y", 4.43, 12.98, 5.97], ["Y", 9.91, 5.56, 8.83], ["Y", 7.82, 12.51, 6.85], ["Y", 8.7, 7.28, 4.84], ["Y", 6.31, 5.79, 3.4], ["Y", 10.76, 0.42, 11.38], ["Y", 8.34, 4.92, 12.44], ["Y", 8.21, 8.76, 7.74], ["Y", 7.89, 2.81, 8.71], ["Y", 0.41, 10.67, 9.83], ["Y", 1.38, 11.5, 4.93], ["Y", 13.94, 6.28, 13.65], ["Y", 13.29, 11.26, 3.47], ["Y", 7.87, 14.52, 9.63], ["Y", 6.79, 14.47, 13.04], ["Y", 5.44, 7.4, 6.67], ["Y", 6.53, 6.17, 9.69], ["Y", 3.15, 4.06, 11.05]]}, "run_times": ["melting and quenching, on the learned potential PET-MAD-XS, 3 runs (140 atoms): 1,065 to 1,102 s each on 4 vCPUs (AMD EPYC).", "relaxations with the learned potential PET-MAD, and not DFT, 4 runs (140 to 192 atoms): 30 to 45 s each on 4 vCPUs (AMD EPYC, Intel Xeon).", "PBEsol relaxation, in VASP, 7 runs (140 to 192 atoms): 455 to 4,719 s each on 32 vCPUs (AMD EPYC, Intel Xeon).", "r²SCAN single point with optical matrix elements, in VASP, 6 runs (140 to 192 atoms): 1,574 to 6,128 s each on 32 vCPUs (AMD EPYC, Intel Xeon).", "PBEsol single point with optical matrix elements, in VASP, 6 runs (140 to 192 atoms): 1,184 to 3,362 s each on 32 vCPUs (AMD EPYC, Intel Xeon).", "LDA single point with optical matrix elements, in VASP, 6 runs (140 to 192 atoms): 1,044 to 5,711 s each on 32 vCPUs (AMD EPYC, Intel Xeon)."]}